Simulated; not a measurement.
{"material": "amorphous As₃₀Ge₃₀Te₂₈Se₁₂", "family": "selector and phase-change alloys", "design": {"base": "Ge", "second": "Se", "second_percent": 12, "third": "As", "third_percent": 30, "fourth": "Te", "fourth_percent": 28}, "nominal_atomic_percent": {"As": 30.0, "Ge": 30.0, "Se": 12.0, "Te": 28.0}, "method": "One cell of this glass, which learned potentials quenched from the melt and DFT then relaxed. One cell's values scatter about the glass's. The melts were cooled under a load, which was chosen to bring six trial glasses near their measured densities. So fast a quench leaves more disorder than a real glass has, and the composition may really crystallise or unmix. VASP then calculated the cells in r²SCAN+rVV10 at one k-point, without spin. A cell counts as relaxed if no force is over 0.15 eV/Å. A learned potential proposes how the ions follow a strain or a field, and directions in which it slides are pinned. That can leave one cell's modulus a fifth too high. The moduli are Voigt's averages, an upper bound. Neighbours are counted within 0.4 Å of the sum of their covalent radii but not across four-membered rings, and their means are over the atoms. The mean bond length averages each kind of bond's median. The formation energy is from the elements' crystals and molecules, whose runs had their own cutoff and k-meshes, with no correction. The electrons' responses are plain r²SCAN's. The spectrum is of independent electrons on a finer mesh, with the empty bands raised by HSE06's shift. Tauc's line is fitted where α is 100,000 to 400,000 per cm. The index is at 1550 nm, from that spectrum alone. The index leaves out the defects' absorption, below the Tauc gap or under 0.25 eV in r²SCAN. A nearly gapless cell's index can be a fifth from the others'.", "check_against_measurements": {"summary": "Against measurements on chalcogenide films and glasses, this method's mean error, and its root-mean-square error in a change, were: density 3% low and 4% (32 cases, and 1 with no value); Young's modulus 14% low and 20% (32 cases); index 7% high and 11% (18 cases); dielectric constant κ 4% high and 24% (8 cases, and 2 with no value); Tauc gap 22% low and 29% (27 cases). Over amorphous materials of all sorts, they were 1% high and 2% for 50 bond lengths, and 1% high and 13% for 53 coordination numbers. Between like materials the Tauc gap did no better than predicting no change. There were too few cases to judge dielectric constant κ. No formation energy or thermal conductivity was compared.", "properties": {"density": {"bar": "met", "least_change_taken_as_resolved": "10%"}, "Young's modulus": {"bar": "missed, with an error in a change of 20%, against a bar of 13% and 44% for predicting no change", "least_change_taken_as_resolved": "22%"}, "refractive index": {"bar": "missed, with an error in a change of 11%, against a bar of 3.5% and 22% for predicting no change", "least_change_taken_as_resolved": "13%"}, "mean bond length": {"bar": "missed, with an error in a change of 2.7% among films, against a bar of 2% and 22% for predicting no change", "least_change_taken_as_resolved": "4%"}, "mean coordination number": {"bar": "missed, with an error in a change of 13% (15% among films), against a bar of 10% and 69% for predicting no change", "least_change_taken_as_resolved": "17%"}}, "failed": {"Tauc gap, between like materials": "an error in a change of 29%, against a bar of 9% and 24% for predicting no change"}}, "atoms_in_the_cell": {"As": 30, "Ge": 30, "Se": 12, "Te": 28}, "density_g_per_cm3": 4.96, "youngs_modulus_gpa": 24.954, "mean_coordination": 2.9, "mean_bond_length_angstrom": 2.542, "formation_energy_ev_per_atom": 0.032, "bulk_modulus_gpa": 19.009, "shear_modulus_gpa": 9.739, "failures": [], "structure_from_the_learned_potential": {"cubic_cell_side_angstrom": 14.293, "positions_angstrom": {"As": [[0.303, 10.418, 11.762], [11.598, 2.276, 9.021], [6.639, 11.276, 11.026], [0.454, 4.4, 9.704], [12.584, 1.276, 11.087], [13.903, 2.663, 8.194], [12.715, 0.762, 5.611], [5.202, 5.005, 0.405], [11.447, 0.176, 7.685], [5.583, 4.655, 3.791], [4.879, 12.019, 1.023], [2.729, 9.121, 2.643], [2.445, 2.755, 5.255], [2.895, 6.708, 2.202], [10.084, 8.22, 1.629], [3.55, 11.824, 4.787], [5.094, 10.944, 9.146], [5.997, 7.516, 7.193], [13.605, 13.366, 8.377], [9.154, 6.397, 9.543], [3.445, 13.253, 2.703], [0.423, 13.735, 6.182], [2.218, 0.981, 6.987], [1.105, 2.417, 13.318], [2.612, 3.196, 9.815], [12.098, 7.73, 5.016], [8.694, 3.854, 13.382], [0.327, 0.834, 9.735], [7.632, 3.433, 3.14], [5.252, 3.619, 12.703]], "Ge": [[6.208, 5.239, 10.899], [8.518, 12.092, 9.65], [2.803, 12.269, 10.751], [7.852, 7.269, 0.874], [5.795, 13.538, 11.576], [2.818, 3.726, 12.177], [0.505, 10.134, 9.219], [1.34, 6.356, 0.308], [5.324, 13.191, 8.155], [3.746, 4.89, 8.46], [9.593, 6.605, 11.997], [7.602, 4.791, 1.097], [10.103, 12.803, 13.554], [12.877, 3.281, 5.295], [6.507, 9.953, 7.371], [9.776, 8.696, 5.257], [12.138, 13.475, 3.609], [9.485, 0.49, 0.752], [0.337, 8.712, 2.691], [4.058, 13.831, 6.134], [2.865, 10.608, 0.697], [4.867, 3.07, 5.517], [7.031, 2.057, 13.301], [10.396, 9.832, 14.086], [13.085, 7.246, 11.216], [6.581, 8.667, 4.052], [11.923, 2.611, 3.085], [13.764, 3.336, 11.692], [12.644, 8.105, 7.382], [9.454, 4.757, 4.079]], "Se": [[8.334, 6.755, 4.8], [10.468, 2.336, 13.902], [11.943, 11.599, 0.253], [7.116, 0.66, 0.915], [0.554, 12.769, 11.775], [7.646, 0.757, 11.464], [1.984, 11.768, 8.372], [8.406, 11.167, 13.919], [9.365, 9.904, 3.117], [4.254, 0.173, 9.94], [5.69, 3.785, 7.646], [5.973, 8.49, 1.691]], "Te": [[4.046, 13.754, 13.511], [13.425, 0.85, 1.873], [4.236, 7.409, 9.172], [8.432, 3.926, 9.935], [4.305, 7.795, 5.248], [9.914, 0.772, 3.381], [6.159, 11.339, 5.025], [10.862, 8.968, 11.628], [1.997, 4.999, 6.513], [13.151, 10.023, 4.327], [7.015, 7.407, 12.579], [10.378, 3.653, 6.232], [0.682, 6.311, 3.631], [10.67, 12.824, 10.931], [12.183, 5.169, 12.689], [0.515, 3.979, 1.043], [9.043, 10.094, 7.989], [5.956, 0.816, 4.887], [7.782, 13.99, 7.986], [4.289, 3.189, 2.043], [12.368, 10.56, 8.284], [13.754, 8.187, 0.296], [0.895, 7.906, 7.899], [2.762, 9.673, 12.516], [11.183, 4.968, 2.159], [1.158, 12.366, 1.643], [11.771, 6.149, 8.99], [2.477, 6.293, 12.248]]}}, "structure_relaxed_by_dft": {"cubic_cell_side_angstrom": 14.415, "positions_angstrom": {"As": [[0.438, 10.435, 11.818], [11.743, 2.237, 9.106], [6.719, 11.45, 11.103], [0.462, 4.442, 9.79], [12.761, 1.272, 11.164], [14.051, 2.669, 8.282], [12.815, 0.726, 5.714], [5.205, 5.135, 0.423], [11.635, 0.101, 7.819], [5.641, 4.698, 3.899], [4.879, 12.193, 1.069], [2.743, 9.255, 2.682], [2.44, 2.682, 5.207], [2.929, 6.844, 2.221], [10.205, 8.271, 1.747], [3.456, 11.941, 4.787], [5.215, 11.034, 9.206], [6.093, 7.583, 7.087], [13.823, 13.46, 8.487], [9.158, 6.741, 9.758], [3.378, 13.404, 2.715], [0.45, 13.837, 6.238], [2.233, 0.997, 7.015], [1.116, 2.485, 13.456], [2.61, 3.216, 9.899], [12.241, 7.784, 5.131], [8.787, 3.871, 13.5], [0.4, 0.866, 9.829], [7.638, 3.452, 3.135], [5.264, 3.7, 12.883]], "Ge": [[6.088, 5.615, 11.259], [8.587, 12.254, 9.701], [2.925, 12.264, 10.635], [7.936, 7.363, 1.008], [5.823, 13.726, 11.636], [2.835, 3.771, 12.284], [0.636, 10.12, 9.271], [1.363, 6.464, 0.302], [5.349, 13.28, 8.191], [3.838, 4.759, 8.416], [9.665, 6.748, 12.238], [7.638, 4.852, 1.099], [10.171, 12.876, 13.704], [12.876, 3.251, 5.422], [6.616, 10.061, 7.378], [9.851, 8.706, 5.345], [12.263, 13.59, 3.662], [9.591, 0.471, 0.698], [0.343, 8.827, 2.728], [4.067, 13.932, 6.167], [2.921, 10.684, 0.692], [4.881, 2.973, 5.471], [7.07, 2.108, 13.407], [10.495, 9.882, 14.302], [13.152, 7.254, 11.276], [6.602, 8.777, 4.173], [11.985, 2.552, 3.148], [13.895, 3.388, 11.799], [12.808, 8.098, 7.51], [9.528, 4.703, 4.097]], "Se": [[8.469, 6.736, 4.688], [10.561, 2.347, 14.027], [12.014, 11.702, 0.312], [7.212, 0.555, 0.794], [0.728, 12.788, 11.75], [7.513, 0.991, 11.389], [2.054, 11.745, 8.288], [8.495, 11.218, 14.084], [9.544, 10.005, 3.23], [4.197, 0.111, 9.994], [5.741, 3.543, 7.645], [6.108, 8.695, 1.793]], "Te": [[4.075, 13.868, 13.601], [13.522, 0.831, 1.895], [4.438, 7.283, 9.142], [8.149, 4.329, 10.049], [4.243, 8.037, 5.334], [9.96, 0.655, 3.342], [6.078, 11.393, 5.0], [10.999, 9.073, 11.821], [2.114, 4.96, 6.444], [13.306, 10.07, 4.466], [7.123, 7.712, 12.851], [10.309, 3.438, 6.251], [0.726, 6.412, 3.663], [10.676, 13.048, 11.078], [12.298, 5.196, 12.816], [0.548, 4.06, 1.035], [9.183, 10.405, 7.831], [5.946, 0.716, 4.777], [7.76, 14.178, 8.067], [4.216, 3.406, 2.136], [12.574, 10.538, 8.449], [13.923, 8.349, 0.266], [0.952, 7.787, 8.124], [2.902, 9.739, 12.641], [11.283, 4.919, 2.198], [1.16, 12.414, 1.583], [11.722, 6.197, 9.088], [2.485, 6.346, 12.346]]}}, "run_times": ["melt and quench on a learned NEP in LAMMPS, and an anneal on PET-MAD-S 1.6, 6 runs (100 atoms): 1,067 to 1,243 s each on 4 vCPUs (AMD EPYC).", "r²SCAN+rVV10 relaxation in VASP, 6 runs (100 atoms): 319 to 1,003 s each on 16 vCPUs (AMD EPYC, Intel Xeon).", "r²SCAN response to a field in VASP, 3 runs (100 atoms): 2,189 to 2,812 s each on 16 vCPUs (AMD EPYC, Intel Xeon).", "r²SCAN+rVV10 force constants in VASP, 3 runs (100 atoms): 358 to 694 s each on 16 vCPUs (AMD EPYC, Intel Xeon).", "r²SCAN+rVV10 elastic constants in VASP, 6 runs (100 atoms): 733 to 1,293 s each on 16 vCPUs (AMD EPYC, Intel Xeon).", "HSE06 levels in VASP, 4 runs (100 atoms): 156 to 393 s each on 16 vCPUs (AMD EPYC, Intel Xeon).", "r²SCAN optical spectrum in VASP, 4 runs (100 atoms): 437 to 631 s each on 16 vCPUs (AMD EPYC, Intel Xeon).", "r²SCAN response to a field in VASP, with no result: 73 s on 16 vCPUs (Intel Xeon)."]}